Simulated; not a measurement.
{"formula": "RhSbS3", "space_group": "Pnma", "property": "point defect", "of": {"defect": "Sb on Rh's site"}, "method": {"name": "HSE06 supercell at one k-point, with the atoms held where r²SCAN left them after a search in PBEsol, and corrected for its size", "program": "VASP 6.6.1, with our DFT code for the band gap and the permittivities, and pydefect 0.10.1 for the correction"}, "notes": ["Charges from +2 to 0 were calculated, in a supercell of 60 atoms whose images lie 9.5 Å apart. There, at one mean-value k-point, away from Γ, VASP relaxed eleven defect structures with PBEsol, and then, with r²SCAN, the best at each charge that the defect held. A relaxation stops, often at its first step in the second functional, once it is predicted to gain under 4 meV more in the first or 8 meV in the second, and that gain is counted. One that runs out of steps may have up to 50 meV left. The size correction (after Kumagai and Oba) uses a static permittivity of 17 to 46 by axis.", "Only the nearest neighbours are listed, so longer bonds may be left out."], "caution": "Some of these results are doubtful; see the notes after them.", "values": {"host_band_gap_eV": 1.24}, "structure": {"cell": {"a": 8.754, "b": 3.666, "c": 12.498}, "sites": [["Rh", "4c", 0.1637, 0.25, 0.048], ["Sb", "4c", 0.0108, 0.25, 0.6697], ["S", "4c", 0.1745, 0.25, 0.4948], ["S", "4c", 0.2989, 0.25, 0.2109], ["S", "4c", 0.4952, 0.25, 0.6014]], "relaxed_in": "r²SCAN", "starting_structure": "a calculated one from the Alexandria database"}, "ground_state": {"method": "r²SCAN", "program": "our DFT code", "energy_above_hull_meV_per_atom": 12, "magnetic_order": "none"}, "notes_on_the_results": {"notes": ["VASP then ran HSE06 on two of the defect's structures and on the perfect cell, with the atoms held. Those are the states that were stable in r²SCAN or might become so, and the hybrid hasn't tested any other charge. The valence-band top is the perfect cell's highest level, moved by r²SCAN's step from its k-point to the true top, and the gap of 1.2 eV is HSE06's by our DFT code. These values leave out spin–orbit coupling, which hardly changes the ground state's gap.", "As the Fermi level rises through the gap, the defect's charge seems to go from +2 to 0. (+2/0) isn't settled: at a charge of +1, the search for a trapped electron found only one that has at most a quarter of its orbital on any one atom, and whose depth this method can't give. Such a carrier can still be a small polaron that one atom shares with its neighbours. By r²SCAN or r²SCAN+rVV10, with the self-interaction taken out, most that we examined had over two thirds of their orbital on seven atoms. Whatever that state's energy, the charges +2 and 0 cross 0.77 eV above the valence-band top and 0.47 eV below the conduction-band bottom. The charge of 0 may not be stable at all, since the state at a charge of +1 may lie lower. No negative state was found to be stable in the gap.", "Counting from the valence-band top, the study from r²SCAN's energies, in the same gap, has (+2/0) unsettled at 0.74 eV. Not all of that study's levels are settled.", "At a charge of +2, it has 6 S at 2.51 to 2.60 Å, where Rh had 6 S at 2.35 to 2.41 Å. At a charge of 0, it has 6 S at 2.57 to 2.74 Å, where Rh had 6 S at 2.35 to 2.41 Å.", "No run was made at a negative charge, since the search stops where PBEsol shows no level of the defect's own for more electrons, so such a state isn't ruled out.", "The remaining notes are on the crystal's structure and ground state.", "Without spin–orbit coupling, a narrow gap in r²SCAN of a compound of Sb, Te, Hg or Tl can be too wide as well as too narrow."], "on_the_method": {"known_error": "This sort of defect wasn't checked systematically, but donors' levels deeper than 0.1 eV were 0.3 eV from measured ones on average, and anion vacancies' 0.5 eV."}}, "run_times": {"this_property": ["Our DFT code, r²SCAN single point (20 atoms, 30 k-points): 11 s on 4 vCPUs (Intel Xeon).", "Our DFT code, HSE06 single point with band energies (20 atoms, 48 k-points, bands at 6 k-points): 90 s on 32 vCPUs (AMD EPYC).", "Our DFT code, HSE06 single point (20 atoms, 48 k-points): 70 s on 32 vCPUs (AMD EPYC).", "Our DFT code, r²SCAN single point with band energies (20 atoms, 48 k-points, bands at 4 k-points): 37 s on 4 vCPUs (Intel Xeon).", "Our DFT code, r²SCAN DFPT Γ-point phonons, permittivity and Born charges with their ground state (20 atoms, 60 k-points, further k-points of its own for the field's response): 1.9 min on 16 vCPUs (AMD EPYC).", "pydefect, finite-size charge corrections, 16 runs: 2 to 4 s each on 4 vCPUs, summing to 44 s.", "Its runs, timed or not, include those on the perfect crystal, and the semilocal search for the defect's structures."]}}